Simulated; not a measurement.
{"formula": "La2Au3Ga4Al", "space_group": "P-4m2", "property": "electric field gradients and quadrupole couplings", "method": {"name": "r²SCAN", "program": "dft", "known_error": "These runs use's own PAW data, which differ from the ground state's."}, "notes": ["The gradients are for atoms at rest. Vzz is the tensor's principal value of largest size. A coupling is the size of eQVzz/h, for the isotope's tabulated quadrupole moment Q (Stone, IAEA, INDC(NDS)-0833, 2021). A site's number counts its element's sites in the structure's order.", "Spin–orbit coupling is left out, which can move the gradients at and beside Au. In our tests it moved some heavy elements' by next to nothing, and Bi's in Bi₂Se₃ by over half."], "caution": "Some of these results are doubtful; see the notes after them.", "structure": {"cell": {"a": 4.349, "c": 10.907}, "sites": [["La", "2g", 0, 0.5, 0.2512], ["Au", "1a", 0, 0, 0], ["Au", "2g", 0, 0.5, 0.6309], ["Ga", "1c", 0.5, 0.5, 0.5], ["Ga", "1d", 0, 0, 0.5], ["Ga", "2g", 0, 0.5, 0.8631], ["Al", "1b", 0.5, 0.5, 0]], "relaxed_in": "r²SCAN", "starting_structure": "a calculated one from the Alexandria database"}, "values": {"sites": {"La": {"Vzz_1e21_V_per_m2": 7.15, "asymmetry": 0.17, "isotope": "139La", "quadrupole_coupling_size_MHz": 35.6, "highest_NQR_line_MHz": 7.61}, "Au1": {"Vzz_1e21_V_per_m2": -12.0, "asymmetry": 0.0, "Vzz_axis": "along c", "isotope": "197Au", "quadrupole_coupling_size_MHz": 159, "highest_NQR_line_MHz": 79.6}, "Au2": {"Vzz_1e21_V_per_m2": 0.75, "asymmetry": 0.08, "Vzz_axis": "at right angles to c", "isotope": "197Au", "quadrupole_coupling_size_MHz": 9.91, "highest_NQR_line_MHz": 4.96}, "Ga1": {"Vzz_1e21_V_per_m2": -4.68, "asymmetry": 0.0, "isotope": "69Ga", "quadrupole_coupling_size_MHz": 19.4, "highest_NQR_line_MHz": 9.68}, "Ga2": {"Vzz_1e21_V_per_m2": -3.99, "asymmetry": 0.0, "isotope": "69Ga", "quadrupole_coupling_size_MHz": 16.5, "highest_NQR_line_MHz": 8.25}, "Ga3": {"Vzz_1e21_V_per_m2": -0.42, "asymmetry": 0.12, "isotope": "69Ga", "quadrupole_coupling_size_MHz": 1.74, "highest_NQR_line_MHz": 0.872}, "Al": {"Vzz_1e21_V_per_m2": -2.3, "asymmetry": 0.0, "isotope": "27Al", "quadrupole_coupling_size_MHz": 8.14, "highest_NQR_line_MHz": 2.44}}}, "ground_state": {"method": "r²SCAN", "program": "dft", "energy_above_hull_meV_per_atom": 20, "magnetic_order": "none"}, "notes_on_the_results": {"notes": ["At Au2, a coarser mesh of k-points changes the gradient by 10%.", "By Löwdin's projections in the DFT code, Au1's d orbitals hold 9.56 electrons, and dxy + dx²−y² − (dxz + dyz)/2 − dz² is +0.01, with z along the axis of Vzz; Au2's d orbitals hold 9.51 electrons, and dxy + dx²−y² − (dxz + dyz)/2 − dz² is +0.01, with z along the axis of Vzz. These counts move charge from anions to cations, so they compare only between sites with like neighbours, and to about 0.03 electron. A positive imbalance makes Vzz more positive, but uneven p orbitals, which aren't counted, often outweigh it.", "The gradient at Au1 and Au2 is less sure than the known error says. Those of linear gold(I) were 11 to 38% too small, and those of square-planar gold(III) up to 1.9 mm/s off, most of all where the measured one is near zero.", "At La, Ga1, Ga2, Ga3 and Al, a coarser mesh of k-points may change the gradient by up to a quarter, or by 0.04 × 10²¹ V/m² where it is small."]}, "run_times": {"this_property": ["r²SCAN single point with electric field gradients (10 atoms, 1,960 k-points): 93 s on 4 vCPUs (Intel Xeon).", "r²SCAN single point with electric field gradients on a coarser k-mesh as a check (10 atoms, 968 k-points): 94 s on 4 vCPUs (Intel Xeon).", "r²SCAN single point (10 atoms, 432 k-points): 42 s on 4 vCPUs (AMD EPYC).", "Together these used 15 vCPU-minutes."]}}